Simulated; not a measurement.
{"formula": "Cs3LiCd2F9", "space_group": "P-3m1", "property": "magnetocrystalline anisotropy and orbital moments", "method": {"name": "r²SCAN with spin–orbit coupling, by second variation with a local stand-in for r²SCAN's exchange–correlation kernel in the spins' response", "program": "dft", "known_error": "On 20 ferromagnetic metals in our tests, given their measured structures and orders, it had the measured easy direction for 15 and the anisotropy constant within a factor of two for 10, but another order can reverse its sign."}, "notes": ["These values belong to the calculated collinear order, which may well not be the real one, and another order would have others.", "The finest k-mesh has 1,152 points, with 142 empty bands and a smearing of 0.1 eV.", "An element's sites are numbered as they come in the structure.", "The remaining notes are on the crystal's structure and ground state.", "Without a U, r²SCAN can turn an insulating oxide or halide with moments into a metal.", "r²SCAN can give a metal moments that are too large, or that the real one lacks, and can choose the wrong order."], "caution": "The crystal's structure or ground state is in some doubt; see the notes after the results.", "structure": {"cell": {"a": 6.188, "c": 7.609}, "sites": [["Cs", "1a", 0, 0, 0], ["Cs", "2d", "1/3", "2/3", 0.343], ["Li", "1b", 0, 0, 0.5], ["Cd", "2d", "1/3", "2/3", 0.8256], ["F", "3e", 0.5, 0, 0], ["F", "6i", 0.1645, 0.8355, 0.6683]], "relaxed_in": "r²SCAN", "starting_structure": "a calculated one from the Alexandria database"}, "values": {"anisotropy_constant_MJ_per_m3": null}, "ground_state": {"method": "r²SCAN", "program": "dft", "energy_above_hull_meV_per_atom": 33, "magnetic_order": "ferromagnetic", "kind_of_order_is_decided_in_this_method": false}, "notes_on_the_results": {"notes": ["None of the figures below is given as a value, since it is an oxide or a halide that comes out as a metal, which is often false and then spoils the anisotropy.", "Spin–orbit coupling is added to the collinear state by second variation. In r²SCAN the spin moments within atomic spheres are Cd 0.10, F1 0.10, F2 0.09 μB.", "The easy axis comes out as c. Spins at right angles to it, along a, cost 0.0023 meV per magnetic atom more, so K = 0.0029 MJ/m³, to within about 0.0004 from the k-points and their smearing.", "Orbital moments within atomic spheres, in second variation, with the spins along c and then along a, and positive where parallel to the atom's spin: Cd 0.014 and 0.014 μB.", "The remaining notes are on the crystal's structure and ground state.", "The magnetic order is undecided, since a rougher run with opposed spins, which are slight within the atomic spheres, ended near or below parallel spins and wasn't followed up.", "The ground state's Fermi level lies about 0.2 eV below a gap of about 5.3 eV, with 1 hole between them for every 15 atoms."]}, "run_times": {"this_property": ["r²SCAN single point with force-theorem magnetic anisotropy, 2 runs (15 atoms, 144 k-points, spin-polarised): 32 s and 3.2 min (1,152-point k-mesh for the non-self-consistent bands) on 16 vCPUs (Intel Xeon).", "pymatgen, Ewald sums of magnetic dipoles: 1 s on 4 vCPUs (Intel Xeon).", "Together these used 60 vCPU-minutes."]}}